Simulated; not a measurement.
{"formula": "ErW(CN)8·4H2O", "space_group": "P4/nmm", "property": "orbital make-up of the electronic states", "method": {"name": "r²SCAN+rVV10, with Löwdin's projections of the states", "program": "our DFT code", "known_error": "In our tests on 61 crystals, our DFT code and VASP agreed within 0.05 eV on a centre and 1 point on a share nine times in ten, but another choice of orbitals often changes a share by 10 to 60% of itself, and typically moves a centre by 0.1 eV, or by 0.3 for an early metal's d and 0.7 for a metal's p."}, "notes": ["Our DFT code projects the states on free atoms' orbitals, made orthogonal by Löwdin's method, and our own script averages over energy, so counts and shares are approximate.", "A shell's centre is the mean energy of the middle 80% of its filled states, over all its element's atoms, and its marks are the means around their 10% and 90% points. Its count includes its share of the bonds, so a formally empty shell has one too.", "What a shell has below the lowest energy that is counted, as in the 2s bands of N, O and F, is left out, so its count can be short.", "Energies are from the valence-band top, and states are counted down to −12 eV. A shell may have gaps between its marks, so its centre is a mean and needn't be a level. Weight in a distant band can pull a mark far out, and the centre too.", "The shares of the highest filled and the lowest empty state are means over any states that are degenerate with them. Those within 0.3 eV can differ, since a flatter band nearby can outweigh that state.", "The rest of the states lies in shells that aren't named, such as most elements' outer s, or in no orbital, as between the atoms. Most metals' empty p shells aren't projected on, so their neighbours' counts and shares take in part of that weight.", "The d shell of Er is wide enough to take in part of the neighbours' states, so its weight in the filled states can be too high.", "These states are calculated without spin–orbit coupling, which would split W 5d.", "The remaining notes are on the crystal's structure and ground state.", "Er is calculated as trivalent, with its 4f electrons held in the core, so their moment and levels are left out. Its PAW file is pslibrary's, regenerated with an added f projector that was set by agreement with VASP.", "Without a U, the gap in r²SCAN+rVV10 of a compound with moments on an open d shell can be several times too narrow.", "r²SCAN+rVV10 can choose the wrong magnetic order, or give one to a crystal that really has none."], "caution": "The crystal's structure or ground state is in some doubt; see the notes after the results.", "structure": {"origin_choice": 2, "cell": {"a": 10.393, "c": 7.669}, "sites": [["Er", "2c", 0.25, 0.25, 0.2923], ["W", "2a", 0.75, 0.25, 0], ["C", "8i", 0.25, 0.5529, 0.0807], ["C", "8i", 0.25, 0.6293, 0.772], ["O", "8j", 0.1146, 0.1146, 0.4503], ["N", "8i", 0.25, 0.0522, 0.1301], ["N", "8i", 0.25, 0.5658, 0.6481], ["H", "16k", 0.0433, 0.1501, 0.5181]], "relaxed_in": "r²SCAN+rVV10", "starting_structure": "a measured one from the Crystallography Open Database"}, "values": {"filled_shells": {"Er 5d": {"electrons_per_atom": 1.2, "centre_eV": -4.15, "lower_mark_eV": -6.0, "upper_mark_eV": -2.5}, "W 5d": {"electrons_per_atom": 4.4, "centre_eV": -4.5, "lower_mark_eV": -6.7, "upper_mark_eV": -0.6}, "C 2p": {"electrons_per_atom": 2.5, "centre_eV": -3.54, "lower_mark_eV": -6.8, "upper_mark_eV": -1.9}, "O 2p": {"electrons_per_atom": 5.0, "centre_eV": -4.17, "lower_mark_eV": -8.1, "upper_mark_eV": -1.6}, "N 2p": {"electrons_per_atom": 3.6, "centre_eV": -2.94, "lower_mark_eV": -5.4, "upper_mark_eV": -1.8}, "H 1s": {"electrons_per_atom": 0.4, "centre_eV": -7.29, "lower_mark_eV": -8.6, "upper_mark_eV": -4.7}}, "shares_within_0.3_eV_of_the_valence_band_top_percent": {"W 5d": 59, "N 2p": 37, "O 2p": 1, "C 2p": 1, "the rest": 1}, "shares_within_0.3_eV_of_the_conduction_band_bottom_percent": {"W 5d": 59, "N 2p": 37, "C 2p": 2, "O 2p": 1, "the rest": 1}, "shares_of_the_highest_filled_state_percent": {"W 5d": 59, "N 2p": 38, "O 2p": 1, "C 2p": 1, "the rest": 1}, "shares_of_the_lowest_empty_state_percent": {"W 5d": 59, "N 2p": 37, "C 2p": 2, "Er 5d": 1, "O 2p": 1, "the rest": 1}}, "ground_state": {"method": "r²SCAN+rVV10", "program": "our DFT code", "energy_above_hull_meV_per_atom": 390, "magnetic_order_without_4f_moments": "antiferromagnetic"}, "notes_on_the_results": {"notes": ["The remaining notes are on the crystal's structure and ground state.", "The ground state leaves out spin–orbit coupling, which is strong on W, and can change or remove the moments, and with them the order and any gap."]}, "run_times": {"this_property": ["Our DFT code, r²SCAN+rVV10 single point with density of states (120 atoms, 3×3×3 k-mesh, 144-point k-mesh for the density of states, spin-polarised): 8.1 min on 16 vCPUs (AMD EPYC)."]}}